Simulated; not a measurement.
{"material": "amorphous SiO₂/largely crystalline HfO₂ with an oxide layer of 75% Tb and 25% Ti", "family": "dipole layers between amorphous silica and largely crystalline hafnia", "design": {"dopant": "Ti", "codopant": "Tb", "share": 75}, "added_cations_1e14_per_cm2": {"Tb": 5.44, "Ti": 1.81}, "method": "Learned potentials made this structure. NEP89 quenched the two films, and PET-MAD relaxed them, and then, with every mass set to 25 u, melted the middle of the stack at 5000 K, held it at 3200 K for 4.5 ps, cooled it to 1400 K in 9 ps and then to 100 K, and relaxed it. r²SCAN in our DFT code at 500 eV (PAW, Γ point, dipole correction) then relaxed it for up to 12 steps, towards 0.12 eV/Å. Atoms tagged 0 stayed where the potentials put them, and those tagged 2 moved as one body. The undoped stacks' and crystalline oxides' values were calculated beforehand in our DFT code, with the same PAW files. A threshold shift is the vacuum step of a blank, which is the same stack with a layer of HfO₂, less this stack's. The learned potential is poor for open 4f shells, so it melted Y in place of Tb, and only the DFT relaxation tells the two apart. There Tb is trivalent, with its 4f electrons held in the core, so their levels are left out of the gap.", "check_against_measurements": "This method missed its check: for six elements, differences between mean shifts were 0.32 V off, where 0.25 was allowed and predicting no change gives 0.44. That supports a large change's direction, and not its size. The other quantities are unchecked. No measured shift was compared for Tb. Measured with Ti alone, in other stacks: about +0.25 V for 1 nm of its oxide (Maeng et al., Applied Physics Letters 96, 082905, 2010).", "limits": "There is no silicon channel, gate metal or fixed charge, and the layer was put at the interface by hand. The potentials have no explicit long-range electrostatics. PET-MAD's energies favour large dipoles more than r²SCAN's do, so it probably exaggerates differences between layers. The slab's free faces can set its gap. The melt's height is fixed by an assumed volume for each oxide, which the added thickness mostly repeats.", "note": "This is one small glass. Its step scatters from glass to glass by 0.6 to 1.2 V, depending on the layer, so only the mean of many is a prediction. A state's shares are as our DFT code divides it among the atoms, and another division would give other shares.", "caution": "Some of these results are doubtful; see the notes after them.", "zero_of_the_shifts": "The blank only adds HfO₂ to HfO₂, which should shift nothing, yet its vacuum step lies 0.26 ± 0.05 V from that of the stack with no layer, for an unknown cause. So the zero of these shifts is unsure by about that much, and those from the blank were mostly more negative than the measured ones. This layer's mean shift is negative from the blank and positive from the stack with no layer, so the calculation doesn't show which way it moves a threshold.", "threshold_shift_of_all_cells_V": {"mean": -0.257, "standard_error": 0.068, "cells": 128, "mean_from_the_stack_with_no_layer": 0.008}, "r2SCAN": {"vacuum_step_hafnia_less_silica_eV": -1.742, "slab_gap_eV": 2.781, "highest_filled_state_shares": {"O": 0.95, "Si": 0.03, "Hf": 0.0, "Tb": 0.02, "Ti": 0.0}, "lowest_empty_state_shares": {"O": 0.19, "Si": 0.01, "Hf": 0.02, "Tb": 0.01, "Ti": 0.78}, "threshold_shift_V": 0.183, "largest_force_left_eV_per_angstrom": 0.095, "dopants": {"Tb": {"effective_coordination_number": 5.29, "oxygen_bond_angstrom": 2.269, "share_of_its_oxygens_on_Si": 0.54, "share_of_its_oxygens_on_Hf": 0.66}, "Ti": {"effective_coordination_number": 3.93, "oxygen_bond_angstrom": 1.849, "share_of_its_oxygens_on_Si": 0.5, "share_of_its_oxygens_on_Hf": 0.5}}, "Si_O_Si_bridges": 37, "oxygens_on_one_Si": 22, "O_O_bonds": 0}, "structure_from_the_learned_potentials": {"cell_angstrom": [10.5, 10.5, 29.0], "elements": "O O Si O O O O Si Si O O Si O O O Si O O Si Si Si O O Si O O O Si O O Si Si O O O O O Si Si O O O Si Si O O Si O O Si O O O O O O O O O Si O Si Si O O O O Si Si O O Si O Hf O Hf O Hf Hf O O Hf Hf O O O O Hf O O O O O O O Hf O Hf O Hf O Hf O O Hf O O Hf O O O Hf O Hf O O O O O Hf O O O Hf O O O O Hf Hf O Hf Hf Hf O O O Hf O O O O O Hf O O Tb Tb Tb Ti O Tb O O O O O O O Tb Ti O Tb O O", "tags": "011101000101001110010010000011001100010010101110111010100001101011110111112211121121222211222112111112122111222222221111121112121221121222211222111111111111111111111", "positions_angstrom": [[2.293, 9.936, 7.232], [7.869, 1.052, 9.892], [3.671, 4.567, 15.105], [2.896, 5.599, 10.738], [10.026, 10.475, 7.438], [9.649, 8.269, 11.43], [7.614, 9.796, 6.129], [3.198, 8.731, 6.638], [0.568, 2.601, 8.705], [7.017, 4.994, 15.704], [9.346, 1.275, 5.341], [4.898, 0.543, 12.342], [1.461, 1.271, 8.713], [9.196, 4.045, 5.472], [5.896, 5.361, 10.832], [6.917, 5.537, 9.632], [1.63, 10.356, 17.501], [6.15, 9.936, 8.284], [1.002, 10.329, 8.132], [8.413, 7.214, 11.678], [3.392, 6.002, 7.514], [3.493, 7.612, 7.791], [1.694, 8.342, 15.579], [0.441, 7.893, 5.838], [5.853, 1.203, 6.323], [0.282, 7.858, 7.479], [1.754, 5.787, 7.581], [6.083, 5.442, 6.78], [8.065, 6.571, 10.223], [5.428, 0.468, 10.801], [0.398, 6.431, 8.29], [9.341, 2.633, 6.261], [2.777, 6.494, 13.352], [3.931, 3.188, 10.633], [2.081, 8.043, 5.566], [0.166, 2.857, 7.163], [4.703, 9.292, 6.156], [3.068, 4.246, 9.835], [6.062, 10.117, 6.668], [10.09, 9.16, 5.256], [5.923, 1.469, 13.301], [6.029, 2.026, 8.783], [2.045, 6.231, 11.96], [9.2, 10.286, 6.032], [0.816, 9.432, 9.536], [1.565, 3.717, 9.363], [2.063, 1.153, 13.363], [9.614, 5.577, 7.694], [2.225, 1.547, 14.975], [6.068, 0.962, 14.903], [9.82, 2.706, 9.801], [6.267, 6.156, 8.223], [3.751, 6.003, 15.956], [4.55, 5.86, 6.313], [3.488, 1.324, 12.536], [10.116, 6.56, 5.326], [7.469, 5.895, 6.006], [5.995, 3.833, 6.784], [8.076, 2.392, 7.241], [6.35, 0.595, 9.469], [4.933, 9.569, 12.959], [9.087, 5.544, 6.117], [8.176, 2.698, 10.043], [3.85, 4.76, 8.484], [1.783, 7.876, 11.564], [0.719, 5.375, 12.13], [7.234, 8.112, 12.357], [0.532, 8.228, 10.577], [6.465, 2.39, 7.266], [9.608, 3.935, 14.431], [0.394, 6.775, 9.811], [0.897, 9.065, 16.803], [6.559, 4.709, 20.177], [8.484, 2.092, 19.473], [4.801, 0.301, 21.734], [8.293, 1.563, 23.313], [10.278, 9.455, 20.053], [4.791, 1.601, 19.905], [5.853, 6.812, 16.325], [6.539, 2.714, 23.742], [1.372, 2.788, 17.218], [8.701, 5.737, 14.82], [10.04, 4.149, 22.211], [5.341, 8.308, 17.437], [4.801, 5.551, 21.728], [10.046, 0.273, 23.687], [1.29, 0.306, 21.73], [4.795, 6.811, 23.31], [7.624, 4.06, 9.265], [6.703, 1.747, 20.188], [10.049, 7.964, 23.74], [8.297, 8.279, 21.927], [4.798, 8.278, 21.922], [6.531, 9.03, 20.063], [1.999, 4.477, 15.211], [4.794, 1.563, 23.313], [7.891, 3.084, 11.592], [4.68, 5.132, 19.529], [9.686, 6.876, 19.816], [6.244, 3.608, 16.982], [8.26, 0.548, 18.118], [1.291, 1.564, 23.312], [9.767, 9.353, 16.687], [1.29, 3.03, 21.92], [1.293, 6.814, 23.307], [2.862, 9.336, 20.102], [4.625, 0.222, 18.545], [1.638, 6.265, 16.447], [6.55, 0.273, 23.685], [4.793, 3.025, 21.918], [3.043, 5.521, 23.672], [10.046, 9.401, 22.214], [8.289, 5.557, 21.73], [3.042, 4.144, 22.208], [8.291, 3.03, 21.922], [1.285, 5.554, 21.727], [5.081, 7.756, 14.646], [4.926, 3.067, 18.571], [7.696, 6.758, 18.116], [8.363, 5.428, 19.452], [2.964, 4.234, 20.132], [3.044, 7.961, 23.738], [2.633, 1.763, 19.472], [4.751, 8.772, 19.216], [9.748, 1.471, 15.788], [6.544, 5.521, 23.686], [9.912, 4.055, 19.998], [6.544, 7.963, 23.744], [1.319, 0.157, 19.559], [6.549, 9.396, 22.216], [8.301, 0.306, 21.731], [1.291, 3.396, 19.107], [0.669, 2.866, 15.264], [6.542, 4.148, 22.212], [7.518, 7.491, 15.11], [10.041, 2.715, 23.74], [3.044, 0.272, 23.68], [8.295, 6.811, 23.314], [3.042, 2.713, 23.738], [3.817, 6.929, 19.452], [7.976, 3.572, 18.211], [1.296, 8.281, 21.916], [10.04, 5.522, 23.682], [3.047, 9.397, 22.213], [0.007, 1.697, 19.456], [4.435, 4.402, 13.73], [5.448, 3.704, 12.015], [8.498, 8.625, 18.985], [3.008, 8.541, 13.739], [6.504, 8.589, 13.939], [1.47, 5.306, 18.224], [3.342, 1.445, 16.903], [0.912, 2.32, 13.117], [7.198, 10.211, 14.887], [8.68, 6.023, 12.801], [6.904, 1.949, 15.903], [1.123, 7.84, 17.86], [1.649, 10.145, 13.216], [5.467, 5.372, 17.726], [9.947, 3.794, 12.245], [8.588, 0.342, 16.316], [10.27, 6.18, 15.876], [1.383, 6.984, 19.827], [4.685, 0.483, 15.496], [4.341, 3.382, 16.066]]}, "structure_after_r2SCAN": {"cell_angstrom": [10.5, 10.5, 29.0], "elements": "O O Si O O O O Si Si O O Si O O O Si O O Si Si Si O O Si O O O Si O O Si Si O O O O O Si Si O O O Si Si O O Si O O Si O O O O O O O O O Si O Si Si O O O O Si Si O O Si O Hf O Hf O Hf Hf O O Hf Hf O O O O Hf O O O O O O O Hf O Hf O Hf O Hf O O Hf O O Hf O O O Hf O Hf O O O O O Hf O O O Hf O O O O Hf Hf O Hf Hf Hf O O O Hf O O O O O Hf O O Tb Tb Tb Ti O Tb O O O O O O O Tb Ti O Tb O O", "tags": "011101000101001110010010000011001100010010101110111010100001101011110111112211121121222211222112111112122111222222221111121112121221121222211222111111111111111111111", "positions_angstrom": [[2.293, 9.936, 7.232], [7.91, 1.022, 9.809], [3.755, 4.436, 14.998], [2.942, 5.542, 10.751], [10.026, 10.475, 7.438], [9.712, 8.215, 11.429], [7.614, 9.796, 6.129], [3.198, 8.731, 6.638], [0.568, 2.601, 8.705], [7.101, 4.804, 15.535], [9.346, 1.275, 5.341], [4.966, 0.445, 12.3], [1.461, 1.271, 8.713], [9.196, 4.045, 5.472], [5.947, 5.339, 10.806], [6.951, 5.521, 9.598], [1.649, 10.198, 17.335], [6.15, 9.936, 8.284], [1.002, 10.329, 8.132], [8.489, 7.127, 11.593], [3.392, 6.002, 7.514], [3.493, 7.612, 7.791], [1.764, 8.199, 15.448], [0.441, 7.893, 5.838], [5.853, 1.203, 6.323], [0.282, 7.858, 7.479], [1.754, 5.787, 7.581], [6.083, 5.442, 6.78], [8.143, 6.529, 10.125], [5.493, 0.443, 10.772], [0.398, 6.431, 8.29], [9.341, 2.633, 6.261], [2.803, 6.399, 13.365], [3.931, 3.114, 10.562], [2.081, 8.043, 5.566], [0.166, 2.857, 7.163], [4.703, 9.292, 6.156], [3.074, 4.212, 9.82], [6.062, 10.117, 6.668], [10.09, 9.16, 5.256], [5.977, 1.359, 13.268], [6.029, 2.026, 8.783], [2.081, 6.165, 11.963], [9.2, 10.286, 6.032], [0.855, 9.417, 9.539], [1.546, 3.719, 9.385], [2.103, 1.034, 13.25], [9.614, 5.577, 7.694], [2.252, 1.404, 14.865], [6.11, 0.771, 14.826], [9.814, 2.686, 9.772], [6.267, 6.156, 8.223], [3.845, 5.845, 15.883], [4.55, 5.86, 6.313], [3.547, 1.2, 12.47], [10.116, 6.56, 5.326], [7.469, 5.895, 6.006], [5.995, 3.833, 6.784], [8.076, 2.392, 7.241], [6.382, 0.585, 9.439], [5.035, 9.458, 12.872], [9.087, 5.544, 6.117], [8.166, 2.672, 9.979], [3.85, 4.76, 8.484], [1.859, 7.812, 11.551], [0.748, 5.333, 12.126], [7.267, 7.988, 12.225], [0.601, 8.202, 10.581], [6.465, 2.39, 7.266], [9.649, 3.766, 14.278], [0.451, 6.754, 9.81], [0.921, 8.912, 16.639], [6.612, 4.534, 20.001], [8.533, 1.876, 19.319], [4.856, 0.11, 21.552], [8.348, 1.372, 23.131], [10.349, 9.235, 19.867], [4.84, 1.442, 19.746], [5.992, 6.635, 16.198], [6.594, 2.523, 23.56], [1.377, 2.646, 17.084], [8.783, 5.574, 14.664], [10.094, 3.957, 22.029], [5.583, 8.155, 17.329], [4.855, 5.36, 21.547], [10.101, 0.081, 23.506], [1.344, 0.115, 21.548], [4.85, 6.619, 23.129], [7.638, 4.044, 9.212], [6.748, 1.563, 20.05], [10.103, 7.772, 23.558], [8.351, 8.088, 21.745], [4.853, 8.086, 21.74], [6.614, 8.825, 19.904], [2.092, 4.316, 15.092], [4.849, 1.372, 23.132], [7.881, 3.023, 11.529], [4.731, 4.957, 19.343], [9.71, 6.693, 19.64], [6.326, 3.442, 16.826], [8.321, 0.36, 17.971], [1.345, 1.372, 23.13], [9.797, 9.192, 16.495], [1.345, 2.839, 21.739], [1.347, 6.623, 23.125], [2.9, 9.136, 19.923], [4.679, 0.042, 18.413], [1.724, 6.123, 16.288], [6.604, 0.082, 23.503], [4.848, 2.834, 21.737], [3.097, 5.33, 23.491], [10.101, 9.209, 22.032], [8.344, 5.365, 21.548], [3.096, 3.953, 22.026], [8.345, 2.838, 21.741], [1.339, 5.363, 21.545], [5.169, 7.613, 14.558], [4.981, 2.882, 18.395], [7.797, 6.519, 17.871], [8.421, 5.228, 19.262], [3.039, 4.032, 19.959], [3.098, 7.77, 23.557], [2.679, 1.58, 19.264], [4.841, 8.6, 19.05], [9.799, 1.328, 15.639], [6.598, 5.33, 23.504], [9.976, 3.89, 19.829], [6.598, 7.772, 23.562], [1.362, -0.02, 19.387], [6.604, 9.205, 22.034], [8.356, 0.114, 21.55], [1.337, 3.246, 18.96], [0.721, 2.747, 15.126], [6.596, 3.957, 22.031], [7.625, 7.33, 14.969], [10.096, 2.524, 23.558], [3.098, 0.08, 23.499], [8.35, 6.62, 23.133], [3.097, 2.521, 23.556], [3.896, 6.761, 19.238], [8.041, 3.358, 18.064], [1.35, 8.089, 21.735], [10.094, 5.331, 23.501], [3.101, 9.205, 22.032], [0.054, 1.514, 19.357], [4.53, 4.341, 13.628], [5.51, 3.604, 11.91], [8.555, 8.421, 18.738], [3.098, 8.468, 13.651], [6.584, 8.427, 13.83], [1.555, 5.156, 18.076], [3.388, 1.319, 16.8], [0.988, 2.218, 12.982], [7.256, 10.044, 14.767], [8.738, 5.903, 12.671], [6.956, 1.728, 15.84], [1.098, 7.679, 17.685], [1.662, 10.036, 13.094], [5.582, 5.192, 17.579], [10.032, 3.672, 12.092], [8.641, 0.2, 16.161], [10.368, 5.978, 15.708], [1.416, 6.864, 19.656], [4.725, 0.275, 15.403], [4.426, 3.217, 15.91]]}, "notes_on_the_results": {"known_limit": "Where our DFT code holds a lanthanide's 4f shell in the core, it uses pslibrary's PAW files with an added f projector. That projector was set by agreement with VASP, so a repeat in VASP isn't wholly independent. "}, "run_times": ["melt and quench of 2 cells with the learned potential PET-MAD, 64 runs (165 atoms): 2,053 to 5,616 s each on 4 vCPUs (AMD EPYC, Intel Xeon).", "r²SCAN relaxation in our DFT code, 128 runs (165 atoms): 130 to 933 s each on 16 vCPUs (AMD EPYC, Intel Xeon).", "HSE06 single point in our DFT code, 4 runs (165 atoms): 661 to 766 s each on 16 vCPUs (AMD EPYC)."]}